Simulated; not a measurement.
{"formula": "Be2(BO3)F", "space_group": "R-3c", "property": "surface energy and band edges", "of": {"face": "(0 0 0 1)", "termination": "half a plane of F, with Be at 1.57 Å beneath it as cut"}, "method": {"name": "r²SCAN on a slab, with HSE06 for the band edges that are marked so", "program": "dft", "known_error": "In our tests on ten faces, ionisation energies were on average 0.4 eV off in HSE06 and 0.8 in r²SCAN, and up to 1.1 and 1.7 too low (MgO), and seven faces' affinities 0.3 and 0.4 eV off on average, and up to 0.9 and 1.2; the surface energy is untested."}, "notes": ["The cut parts groups that share a corner in the crystal, and leaves the bridging F on only one of them. Such a face may bond again in a way that wasn't found, and lie much lower.", "The band edges are the crystal's own, and leave out the face's states in the gap.", "The cut leaves half of one plane on each side, and a face that ends in a whole plane can have very different values.", "The cut breaks 5.9 Be–F (1.57 Å) bonds per nm², for the two new faces together.", "The slab is bare and stoichiometric. A learned potential (PET-OMat) chose its cut and starting positions, from which r²SCAN relaxed it, with its middle held. A reconstruction may have been missed.", "The remaining notes are on the crystal's structure and ground state.", "The gap in r²SCAN is typically 20 to 30% too narrow, by our tests."], "caution": "Some of these results are doubtful; see the notes after them.", "structure": {"cell": {"a": 4.438, "c": 24.951}, "sites": [["Be", "12c", 0, 0, 0.0629], ["B", "6a", 0, 0, 0.25], ["O", "18e", 0.3087, 0, 0.25], ["F", "6b", 0, 0, 0]], "relaxed_in": "r²SCAN", "starting_structure": "a measured one from the Crystallography Open Database", "slab": {"atoms": 84, "thickness_A": 25.0, "surface_cell": {"a": 4.44, "b": 7.69, "gamma": 90.0}}}, "values": {"surface_energy_J_per_m2": 0.7, "ionisation_energy_eV": 10.27, "electron_affinity_eV": 3.4, "ionisation_energy_hse06_eV": 11.18, "electron_affinity_hse06_eV": 3.02, "gap_at_face_eV": 5.65, "filled_surface_states_above_valence_top_eV": 1.22, "tensile_surface_stress_averaged_over_directions_N_per_m": -0.4, "outer_atoms_move_out_from_slab_middle_A": {"F": -0.01}}, "ground_state": {"method": "r²SCAN", "program": "dft", "energy_above_hull_meV_per_atom": 0, "magnetic_order": "none"}, "notes_on_the_results": {"notes": ["The gap is wider than any in our tests, so the band edges may be off by more than in those."]}, "run_times": {"this_property": ["The learned potential PET-OMat, first guess at the structure, which DFT may not use (14 atoms): 10 s on 4 vCPUs (AMD EPYC).", "The learned potential PET-OMat, screening and relaxations of candidate slabs, 4 runs (at most 128 atoms): from 2.6 min (1 face) to 12 min (13 faces) on 16 vCPUs (AMD EPYC), summing to 24 min.", "r²SCAN relaxation in a fixed cell, 6 runs (cell with vacuum): from 21 s (84 atoms, 12 k-points, 5 steps) to 45 s (112 atoms, 8 k-points, 6 steps) on 16 vCPUs (AMD EPYC), summing to 2.7 min.", "r²SCAN single point, 10 runs: from 9 s (56 atoms, 6 k-points, cell with vacuum) to 2.3 min (84 atoms, 65 k-points, cell with vacuum) on 16 vCPUs (AMD EPYC), summing to 5.5 min.", "r²SCAN single point, 6 runs: from 6 s (14 atoms, 100 k-points) to 30 s (56 atoms, 6 k-points, cell with vacuum) on 4 vCPUs, summing to 98 s.", "r²SCAN single point with band energies, 3 runs (cell with vacuum): from 31 s (84 atoms, 15 k-points, bands at 21 k-points) to 80 s (112 atoms, 10 k-points, bands at 21 k-points) on 16 vCPUs (AMD EPYC), summing to 2.6 min.", "r²SCAN single point with band energies, 2 runs (14 atoms, bands at 1 k-point): 4 s (49 k-points) and 6 s (50 k-points) on 4 vCPUs.", "HSE06 single point, 4 runs: from 7 s (14 atoms, 49 k-points) to 45 s (70 atoms, 3 k-points, cell with vacuum) on 16 vCPUs (AMD EPYC), summing to 2.3 min.", "Together these used 10 vCPU-hours.", "These runs were for 4 cuts of its faces together."]}}